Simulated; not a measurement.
{"formula": "MgO2", "space_group": "Pa-3", "property": "shifts of the vibrations at Γ with pressure", "method": {"name": "harmonic modes at Γ, from force constants by perturbation theory in r²SCAN, in cells with 2% less and more volume, with the shape and atoms relaxed", "program": "The DFT code, with our own scripts for the modes and their slopes", "known_error": "In our tests on 14 insulators without moments, half of 62 measured slopes, all under 10 cm⁻¹ per GPa, were met within 0.4, and nine in ten within 1.1."}, "notes": ["A Grüneisen parameter is −d ln ν/d ln V, and a slope is that times the frequency over the bulk modulus, both at zero pressure and 0 K.", "Polar modes are taken at their transverse frequencies.", "In our tests, two codes' Grüneisen parameters differed by up to 0.15 for lines above 170 cm⁻¹, and mostly by up to 0.4 for those from 90 to 150, and none under 90 was compared.", "The remaining notes are on the crystal's structure and ground state.", "The gap in r²SCAN is typically 20 to 30% too narrow, by our tests."], "structure": {"cell": {"a": 4.834}, "sites": [["Mg", "4a", 0, 0, 0], ["O", "8c", 0.4112, 0.4112, 0.4112]], "relaxed_in": "r²SCAN", "starting_structure": "a calculated one from the Materials Project"}, "values": {"highest_mode_slope_cm-1_per_GPa": 3.9, "highest_mode_gruneisen_parameter": 0.61, "least_gruneisen_parameter_of_modes_from_50_cm-1": 0.11, "modes": [{"frequency_cm-1": 227, "symmetry": "Tu", "allowed_in": "infrared", "gruneisen_parameter": 0.11, "slope_cm-1_per_GPa": 0.2, "kinetic_energy_and_motion": "Mg 50%, O 50%"}, {"frequency_cm-1": 228, "symmetry": "Eu", "allowed_in": "neither Raman nor infrared", "gruneisen_parameter": 0.11, "slope_cm-1_per_GPa": 0.2, "kinetic_energy_and_motion": "Mg 57%, O 43%"}, {"frequency_cm-1": 241, "symmetry": "Au", "allowed_in": "neither Raman nor infrared", "gruneisen_parameter": 0.56, "slope_cm-1_per_GPa": 0.9, "kinetic_energy_and_motion": "O 57%, Mg 43%; shifts O₂ groups"}, {"frequency_cm-1": 339, "symmetry": "Tu", "allowed_in": "infrared", "gruneisen_parameter": 0.56, "slope_cm-1_per_GPa": 1.3, "kinetic_energy_and_motion": "O 55%, Mg 45%; shifts O₂ groups"}, {"frequency_cm-1": 371, "symmetry": "Au", "allowed_in": "neither Raman nor infrared", "gruneisen_parameter": 1.69, "slope_cm-1_per_GPa": 4.4, "kinetic_energy_and_motion": "Mg 57%, O 43%"}, {"frequency_cm-1": 385, "symmetry": "Tu", "allowed_in": "infrared", "gruneisen_parameter": 1.64, "slope_cm-1_per_GPa": 4.4, "kinetic_energy_and_motion": "Mg 92%; stretches Mg–O"}, {"frequency_cm-1": 415, "symmetry": "Tg", "allowed_in": "Raman", "gruneisen_parameter": 1.13, "slope_cm-1_per_GPa": 3.3, "kinetic_energy_and_motion": "O 100%; turns O₂ groups"}, {"frequency_cm-1": 428, "symmetry": "Tu", "allowed_in": "infrared", "gruneisen_parameter": 2.23, "slope_cm-1_per_GPa": 6.7, "kinetic_energy_and_motion": "O 56%, Mg 44%; shifts O₂ groups"}, {"frequency_cm-1": 436, "symmetry": "Eg", "allowed_in": "Raman", "gruneisen_parameter": 1.11, "slope_cm-1_per_GPa": 3.4, "kinetic_energy_and_motion": "O 100%; turns O₂ groups"}, {"frequency_cm-1": 443, "symmetry": "Eu", "allowed_in": "neither Raman nor infrared", "gruneisen_parameter": 2.3, "slope_cm-1_per_GPa": 7.2, "kinetic_energy_and_motion": "O 57%, Mg 43%; shifts O₂ groups"}, {"frequency_cm-1": 463, "symmetry": "Tu", "allowed_in": "infrared", "gruneisen_parameter": 2.09, "slope_cm-1_per_GPa": 6.8, "kinetic_energy_and_motion": "O 74%, Mg 26%; shifts O₂ groups"}, {"frequency_cm-1": 468, "symmetry": "Tg", "allowed_in": "Raman", "gruneisen_parameter": 1.07, "slope_cm-1_per_GPa": 3.5, "kinetic_energy_and_motion": "O 100%; turns O₂ groups"}, {"frequency_cm-1": 903, "symmetry": "Tg", "allowed_in": "Raman", "gruneisen_parameter": 0.61, "slope_cm-1_per_GPa": 3.8, "kinetic_energy_and_motion": "O 100%; stretches O–O"}, {"frequency_cm-1": 909, "symmetry": "Ag", "allowed_in": "Raman", "gruneisen_parameter": 0.61, "slope_cm-1_per_GPa": 3.9, "kinetic_energy_and_motion": "O 100%; stretches O–O"}], "bulk_modulus_GPa": 143}, "ground_state": {"method": "r²SCAN", "program": "dft", "energy_above_hull_meV_per_atom": 121, "magnetic_order": "none"}, "notes_on_the_results": {"notes": ["A separate calculation of its harmonic spectrum, by frozen waves, found no imaginary mode at its own wavevectors."]}, "run_times": {"this_property": ["r²SCAN relaxation in a fixed cell, 3 runs (12 atoms, 432 k-points): from 6 s (1 step) to 7 s (3 steps) on 16 vCPUs (AMD EPYC), summing to 20 s.", "r²SCAN DFPT Γ-point phonons with their ground state, 3 runs (12 atoms, 5×5×5 k-mesh): 12 to 15 s each on 16 vCPUs (AMD EPYC), summing to 40 s.", "Together these used 16 vCPU-minutes."]}}